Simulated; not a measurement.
{"title": "HCl splitting its H–Cl bond, from starts over La and O, on bare hexagonal La₂O₃(0001)", "sort": "an etchant's dissociation", "process": "chemical etching, by neutral molecules or atoms in a vacuum, with no ions, light or solvent", "equation": "the surface + HCl(g) → Cl (on 2 La) + H (on 1 O), with the surface's La57–O84 formed", "notation": "A star marks an atom that is bound to the rest of the solid, a dot a dangling bond, and (g) one molecule or atom in the gas.", "surface": "bare hexagonal La₂O₃(0001).", "molecules": ["HCl, hydrogen chloride"], "series": [{"series": "A molecule parts over two of the surface's atoms (the proton's relay: none; the surface: bare hexagonal La₂O₃(0001); the atoms to which its halves are drawn: La and O)", "what_changes": "the etchant", "here": "HCl"}, {"series": "A molecule parts over two of the surface's atoms (the etchant: HCl; the proton's relay: none; the atoms to which its halves are drawn: a cation and O)", "what_changes": "the surface and its site", "here": "bare hexagonal La₂O₃(0001); La and O"}, {"series": "A molecule parts over two of the surface's atoms (the etchant: HCl; the proton's relay: none; the surface: bare hexagonal La₂O₃(0001); the atoms to which its halves are drawn: La and O; the earlier steps' gas: HCl)", "what_changes": "the number of earlier steps on that atom", "here": "0"}], "method": {"slab": "The slab was cut from the bulk crystal, with 2 layers of five planes, of which the lowest is held. Its back is bare and relaxed. For this record DFT relaxed all but the 45 held atoms of the slab's 90 (La₃₆O₅₄), in a periodic cell of 11.79 by 11.79 Å at 120° (1.20 nm²) that is 27.5 Å high. The cell's sides and the held atoms' places were set beforehand, with our DFT code, another plane-wave PAW code.", "dft": "Plane-wave PAW DFT in VASP 6.6.1, with a cutoff of 500 eV, the Γ point alone, Gaussian smearing of 0.01 eV and a dipole correction. Each gas is one molecule in a box, at the same cutoff. The PAW datasets are VASP's Cl_h, H_GW, La_GW and O_GW_new, whose projectors are applied in real space on slabs. Structures were converged on r²SCAN+rVV10's own forces, to 0.03 eV/Å unless a doubt says otherwise, by our optimiser, in which a learned potential only chooses the next point. Each energy is then a single point from a fresh start, with its total moment held at a whole number. Where a closed shell on a slab had orbitals that polarise easily, or a narrow gap, a start with opposed moments was tried too, and a triplet if that won, if the gap was narrow or, in r²SCAN+rVV10, if one atom had filled and empty levels close together. A molecule with a small gap was tried at other total moments. Other methods began from r²SCAN+rVV10's moments, and on a slab kept an open shell's total. The lowest state is given, and that search can miss a lower one. The values in HSE06-D3(BJ), rev-vdW-DF2 and RPBE are such single points on r²SCAN+rVV10's structures, and not those methods' own minima or saddles. RPBE has no dispersion term, so can put a state that dispersion binds, as it does a large adsorbed molecule, far too high. Short launches in RPBE start each run, seed its spins, and print the charges of r²SCAN+rVV10's orbitals, which they then hold still. Their energies and forces, of which VASP can warn, aren't used. HSE06's exact exchange is on VASP's coarser grid (PRECFOCK = Fast), which by an estimate puts about 1% of such cases off by 0.02 to 0.05 eV, or over 10% of a small value.", "search": "Paths were searched with the potential PET-MAD (PET-MAD-S 1.6, learned from r²SCAN without spin), with D3(BJ) added. From 3 choices of reacting atoms it relaxed 80 poses with the bonds half made, tried to climb from 15 of them to saddles, and drove the bonds from 10 other starts, and found 10 paths, repeats included. One of the lowest paths was then tried in DFT. A lower path, or another reaction altogether, may exist. Any barrier between the gas and the path's start wasn't searched for in DFT. Beside those counts, a second search from 34 new starts, with another learned potential, offered DFT no further path.", "zero_point_terms": "They are harmonic, from the vibrations of 11 atoms at and around the reacting bonds, with all the others held. DFT's are from central differences of 0.03 Å, which soften the turning of an X–H, so that a free H₂'s or HF's reads up to about 200i cm⁻¹. "}, "known_errors": ["This sort of step hasn't been checked against measurements. Where 17 saddles from the same search were set against experiments, mostly for small molecules on silicon and metals, r²SCAN+rVV10's energy from the gas was off by 0.38 eV on average (70% of their mean size), and too low in 16. These checks, and any counts of repeated searches, are from calculations in our DFT code, another code. The quickest 26 of 28 steps that were searched afresh in both codes had the same sort of outcome, though in one a search found only a part of the path. Their r²SCAN+rVV10 barriers and other energies differed by a mean 0.018 eV (under 2%), and by at most 0.05 eV but for two reaction energies (0.13 and 0.28 eV), whose searches probably found different products. The other 2 weren't compared.", "In a random 44 steps with a whole barrier, a harder search from another seed moved that by a mean 0.04 eV (3%), and lowered no highest saddle by over 0.05 eV, but in two it found only a barrier 0.3 or 0.5 eV (5 or 48%) higher. Of eight with a partial or stray path, it lowered one by 1.05 eV (75% of those barriers' mean). Of 11 with no barrier, it gave a saddle in one. ", "Energies are electronic ones, extrapolated to no smearing, with no zero-point, thermal or entropy terms and no spin–orbit coupling. They hold for this slab and coverage, and the slab's size wasn't varied for this case."], "reacting_bonds": {"mechanism_searched": "The molecule's Cl is drawn towards La, but may end elsewhere. Its H is drawn towards O, but may end elsewhere.", "site_and_mechanism": "over two bonded atoms", "bonds_to_break": ["Cl91–H92"], "pairs_that_the_search_drew_together": ["La73–Cl91", "O82–H92"]}, "outcome": "No barrier was found along this path. DFT followed it downhill to the reacted state. It starts 0.19 eV below the reactants apart, with the gas's nearest atom 2.7 Å from one of the surface's.", "values": [{"quantity": "barrier from the path's start to its end", "definition": "No saddle was found, in r²SCAN+rVV10. The other methods didn't test that.", "eV": {"r²SCAN+rVV10": 0.0}}, {"quantity": "reaction energy", "definition": "The energy of the path's end less that of the reactants apart. It's negative where the step releases energy. The product is the minimum in which this path ends, and may not be the lowest.", "eV": {"r²SCAN+rVV10": -1.95, "HSE06-D3(BJ)": -2.1, "rev-vdW-DF2": -1.7, "RPBE": -1.21}, "agreement": "The slab's 3 methods with dispersion agree on the sign, and span 0.40 eV, or 21% of r²SCAN+rVV10's value. RPBE, without dispersion, has the same sign as r²SCAN+rVV10.", "zero_point_term_to_add_eV": {"r²SCAN+rVV10": 0.12}}], "notes": ["A separate search over sites and conformers found no product of this equation alone that lies more than 0.05 eV below this path's."], "states": {"about": "All of these are r²SCAN+rVV10's, unless a key names another method. An atom's number is its place in the cell, and a bonded neighbour is any atom within about 1.3 times the sum of the covalent radii, which at a saddle can be a mere contact. Energies count from the surface before the step, with any arriving gas far away. Stiff vibrations are the harmonic ones above 1300 cm⁻¹, of the atoms around the reacting bonds alone. A slab's gap and edges are those of the whole thin slab at its k-points, surface states and underside included, so they aren't the material's own. Where a molecule has no bound empty level, its LUMO is a state of its box. The dipole is the whole cell's, and is positive where its positive end is on top. Bader's charges are from VASP's smooth valence density, in basins that critic2 found, and in tests lay up to 0.23 e from those of our DFT code (about 6% of Si's, and 10% of H's). ", "in_order": [{"state": "the surface before the step", "is": "a minimum", "bonded_neighbours_Å": {"La73": "O84 2.35, O82 2.35, O85 2.35, O64 2.72, O68 2.72, O67 2.72", "O82": "La73 2.35, La79 2.35, La74 2.35"}, "bader_charges_e": {"La73": 2.08, "O82": -1.37}, "gap_eV": {"r²SCAN+rVV10": 4.46, "HSE06-D3(BJ)": 5.38}, "band_edges_from_the_vacuum_eV": {"r²SCAN+rVV10": {"highest_filled": -5.8, "lowest_empty": -1.34}, "HSE06-D3(BJ)": {"highest_filled": -6.45, "lowest_empty": -1.07}}, "dipole_e_Å": 0.01}, {"state": "the arriving gas", "is": "a molecule of HCl", "lengths_Å": {"Cl91–H92": 1.28}, "stiff_vibrations_per_cm": [2979], "bonded_neighbours_Å": {"Cl91": "H92 1.28", "H92": "Cl91 1.28"}, "bader_charges_e": {"Cl91": -0.3, "H92": 0.3}, "homo_lumo_gap_eV": {"r²SCAN+rVV10": 7.79, "HSE06-D3(BJ)": 8.3}}, {"state": "the path's start", "is": "no minimum, but the point from which DFT's free relaxation began, as the potential's search placed it", "energy_eV": -0.19, "lengths_Å": {"Cl91–H92": 1.29, "La73–Cl91": 4.67, "O82–H92": 2.68}}, {"state": "the path's end", "is": "a minimum", "energy_eV": -1.95, "lengths_Å": {"Cl91–H92": 2.4, "La73–Cl91": 2.98, "O82–H92": 0.97}, "stiff_vibrations_per_cm": [3686], "bonded_neighbours_Å": {"La73": "O85 2.31, O84 2.36, O68 2.56, O82 2.61, O64 2.77, O67 2.86, Cl91 2.98", "O82": "H92 0.97, La74 2.43, La79 2.57, La73 2.61", "Cl91": "La73 2.98, La81 3.04", "H92": "O82 0.97"}, "bader_charges_e": {"La73": 2.09, "O82": -1.4, "Cl91": -0.79, "H92": 0.64, "sum over the atoms from the gas": -0.15}, "gap_eV": {"r²SCAN+rVV10": 4.27, "HSE06-D3(BJ)": 5.21}, "dipole_e_Å": -0.28, "other_bonds_since_the_reactants": "La57–O84 and La81–Cl91 formed"}]}, "structures": {"about": "Positions in Å of the reacting groups and the atoms that hold them, with the vacuum along +z. The minima and saddles are r²SCAN+rVV10's. The slab is periodic in its plane, so two bonded atoms may be printed a cell apart.", "the path's start": "O64 0.00 0.06 14.19; O67 3.94 -0.01 14.15; O68 1.89 3.36 14.20; La73 1.94 1.13 15.70; La74 0.00 4.50 15.70; La79 -1.95 1.14 15.68; La81 0.00 -2.28 15.67; O82 0.00 2.25 16.45; O84 1.96 -1.15 16.24; O85 3.93 2.27 16.24; Cl91 0.76 1.45 20.20; H92 0.28 1.86 19.08", "the path's end": "O64 -0.24 0.27 14.24; O67 4.16 0.16 14.10; O68 1.82 3.28 14.28; La73 1.97 1.13 15.67; La74 -0.02 4.62 15.63; La79 -2.03 1.09 15.71; La81 -0.08 -2.25 15.76; O82 -0.06 2.42 16.68; O84 2.01 -1.20 15.34; O85 3.88 2.26 16.30; Cl91 0.65 -0.26 17.94; H92 0.03 2.03 17.56"}, "run_times": ["search for the step's paths with the learned potential PET-MAD and D3(BJ) (92 atoms): 810 s on 16 vCPUs (AMD EPYC).", "starts for a second search with the learned potential PET-MAD and D3(BJ) (92 atoms): 391 s on 8 vCPUs (AMD EPYC).", "searches for saddles and their ends with a learned potential, and not DFT (92 atoms): 16 s on one shared H100.", "r²SCAN+rVV10 relaxation in VASP, with the learned potential PET-MAD choosing the steps, 5 runs (90 to 92 atoms): 772 to 4,615 s each on 32 vCPUs (AMD EPYC, Intel Xeon).", "r²SCAN+rVV10 single point in VASP, after a rough start in RPBE, 6 runs (90 to 92 atoms): 462 to 1,752 s each on 32 vCPUs (AMD EPYC, Intel Xeon).", "r²SCAN+rVV10 relaxation of a molecule in VASP, with the learned potential PET-MAD choosing the steps (2 atoms): 57 s on 8 vCPUs (AMD EPYC).", "r²SCAN+rVV10 single point of a molecule in VASP, after a rough start in RPBE (2 atoms): 91 s on 8 vCPUs (AMD EPYC).", "r²SCAN+rVV10 search for saddles and their ends in VASP, with the learned potential PET-MAD choosing the steps (92 atoms): 3,393 s on 32 vCPUs (Intel Xeon).", "search for the lowest product with the learned potential PET-MAD and D3(BJ) (92 atoms): 345 s on 16 vCPUs (AMD EPYC).", "rev-vdW-DF2 single point of a molecule in VASP, after a rough start in RPBE (2 atoms): 48 s on 8 vCPUs (AMD EPYC).", "RPBE single point of a molecule in VASP, after a rough start in RPBE (2 atoms): 26 s on 8 vCPUs (AMD EPYC).", "HSE06-D3(BJ) single point of a molecule in VASP, after a rough start in RPBE (2 atoms): 37 s on 8 vCPUs (AMD EPYC).", "rev-vdW-DF2 single point in VASP, after a rough start in RPBE, 2 runs (90 to 92 atoms): 650 to 702 s each on 16 vCPUs (AMD EPYC).", "RPBE single point in VASP, after a rough start in RPBE, 2 runs (90 to 92 atoms): 829 to 1,024 s each on 16 vCPUs (AMD EPYC, Intel Xeon).", "HSE06-D3(BJ) single point in VASP, after a rough start in RPBE, 2 runs (90 to 92 atoms): 943 to 1,064 s each on 32 vCPUs (AMD EPYC).", "r²SCAN+rVV10 force constants by finite differences in VASP, 2 runs (90 to 92 atoms): 11,502 to 14,954 s each on 32 vCPUs (AMD EPYC).", "r²SCAN+rVV10 force constants by finite differences in VASP (2 atoms): 359 s on 8 vCPUs (AMD EPYC)."]}